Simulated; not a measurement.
{"material": "amorphous LaYO₃ on InGaAs₂", "family": "amorphous insulators on silicon, germanium and other cubic channels", "design": {"channel": "InGaAs2", "host": "La", "guest": "Y", "share": 0.5, "nitrogen": 0}, "what": "one periodic stack of partly crystallised LaYO₃ and InGaAs₂(001), with two interfaces", "formula": "Ga24In24La26Y26As40O90", "method": "A stack is periodic, with two abrupt interfaces on InGaAs₂(001), and has no native oxide, interlayer, hydrogen or fixed charge. Both of the channel's faces end in Ga and In. The insulator has just enough extra anions to take the electrons of the faces' cut bonds. The channel is an unstrained, ordered cell of eight atoms, and not a random alloy. The insulator was melted and quenched between the faces by the learned potential PET-MAD, with every mass set to 25 u, under restraints that keep the channel whole, its back bonds free of anions, the anions apart and the film unpolarised. Then r²SCAN relaxed it for up to about eight steps at one k-point, with the channel's inner planes held, and lined up the two sides by the potentials at their atoms. The insulator's edges are medians over 6 cells of the glass alone, which PET-MAD quenched and r²SCAN relaxed. They are from PBE0 with 1/ε∞ of exact exchange, in one snapshot of PET-MAD's zero-point and 300 K vibrations. The channel's edges are HSE06's at r²SCAN's lattice, with the valence edge raised as spin–orbit coupling raises r²SCAN's. The code is our DFT code, but for the channel's lattice and spin–orbit shift and the glass's ε∞, which are VASP's.", "check_against_measurements": {"summary": "This method failed its check, against internal photoemission from one group on 12 channels and photoemission from seven groups on silicon. Between channels, a change in the insulator's conduction edge over the channel's valence edge was 0.68 eV off (root mean square), where 0.5 was allowed and predicting no change gives 0.70. A change of insulator was 0.69 eV off for electrons, against 0.64, and 0.87 for holes, against 0.92. Without silica, both were about twice as far off as predicting no change. Against internal photoemission, the conduction edges of insulators other than silica lay 0.5 eV too low on silicon, on average, and 0.5 eV too high on germanium. Barriers for holes were 0.7 eV too high on average, and Al₂O₃'s and HfO₂'s on silicon 0.9 to 2.3 eV too high. Nine of the alloy channels weren't compared, SiGe among them. The channel's gap, which the barrier for electrons subtracts, is unchecked, as are the density, the permittivity and the bonds.", "properties": {}}, "caveats": ["The potential feels no long-range field, and it sets where the ions near the interface end up, and so the interface's dipole. Melting eight pairs again in r²SCAN moved their mean barriers by up to 0.7 eV, and the standard errors leave that out.", "A stack has a gap if r²SCAN gives it over 0.3 eV at its one k-point. The others are averaged in, and the mean is unsound if they are the majority.", "By our own rule, a cell is partly crystallised if its cations' strongest Bragg peak is over half a perfect crystal's. Glassy ones have 0.15 to 0.4 of it, and some lie between.", "The hybrid's gaps of these glasses can miss those of real films by about 2 eV either way. Silica's is 9.9 eV against a measured 8.9 (Afanas'ev and Stesmans, 2000)."], "this_stack": {"electron_barrier_ev": 2.919, "hole_barrier_ev": 1.947, "r2scan_gap_at_one_k_point_ev": 1.463}, "mean_of_all_stacks": {"electron_barrier_ev": 2.634, "hole_barrier_ev": 2.231, "percent_with_a_gap": 100.0}, "partly_crystallised": true, "strongest_bragg_peak_of_the_cations": 0.532, "mean_atom_of_the_channel_faces": {"bonds_to_insulator_anions": 2.062, "bonds_to_insulator_cations": 0.062, "bonds_along_the_face": 0.0, "share_with_under_four_bonds": 0.062}, "largest_force_left_ev_angstrom": 0.358, "quench_ps": 13.8, "structure_from_learned_potential": {"lattice_angstrom": [[11.782, 0.0, 0.0], [0.0, 11.782, 0.0], [0.0, 0.0, 33.857]], "sites_fractional": [["Ga", 0.9882, 0.9729, 0.4361], ["In", 0.2834, 0.2785, 0.4319], ["Ga", 0.006, 0.506, 0.4308], ["In", 0.2592, 0.7606, 0.4516], ["Ga", 0.5206, 0.0279, 0.4288], ["In", 0.7418, 0.2406, 0.4232], ["Ga", 0.5005, 0.4791, 0.4426], ["In", 0.7406, 0.7766, 0.4319], ["As", 0.1188, 0.3765, 0.3902], ["As", 0.3884, 0.1344, 0.388], ["As", 0.1229, 0.8628, 0.3971], ["As", 0.3936, 0.6345, 0.4007], ["As", 0.6102, 0.3823, 0.3903], ["As", 0.9013, 0.1253, 0.3886], ["As", 0.6054, 0.8806, 0.3856], ["As", 0.88, 0.6333, 0.3953], ["Ga", 0.0039, 0.253, 0.3456], ["In", 0.2476, 0.9977, 0.3493], ["Ga", 0.0026, 0.7512, 0.3487], ["In", 0.2606, 0.513, 0.3506], ["Ga", 0.5024, 0.2533, 0.3449], ["In", 0.7542, 0.0043, 0.3473], ["Ga", 0.4946, 0.7459, 0.348], ["In", 0.7533, 0.5044, 0.3479], ["As", 0.1151, 0.125, 0.3045], ["As", 0.385, 0.375, 0.3045], ["As", 0.1151, 0.625, 0.3045], ["As", 0.385, 0.875, 0.3045], ["As", 0.6151, 0.125, 0.3045], ["As", 0.885, 0.375, 0.3045], ["As", 0.6151, 0.625, 0.3045], ["As", 0.885, 0.875, 0.3045], ["Ga", 0.0, 0.0, 0.261], ["In", 0.25, 0.25, 0.261], ["Ga", 0.0, 0.5, 0.261], ["In", 0.25, 0.75, 0.261], ["Ga", 0.5, 0.0, 0.261], ["In", 0.75, 0.25, 0.261], ["Ga", 0.5, 0.5, 0.261], ["In", 0.75, 0.75, 0.261], ["As", 0.1151, 0.375, 0.2175], ["As", 0.385, 0.125, 0.2175], ["As", 0.1151, 0.875, 0.2175], ["As", 0.385, 0.625, 0.2175], ["As", 0.6151, 0.375, 0.2175], ["As", 0.885, 0.125, 0.2175], ["As", 0.6151, 0.875, 0.2175], ["As", 0.885, 0.625, 0.2175], ["Ga", 0.0, 0.25, 0.174], ["In", 0.25, 0.0, 0.174], ["Ga", 0.0, 0.75, 0.174], ["In", 0.25, 0.5, 0.174], ["Ga", 0.5, 0.25, 0.174], ["In", 0.75, 0.0, 0.174], ["Ga", 0.5, 0.75, 0.174], ["In", 0.75, 0.5, 0.174], ["As", 0.1151, 0.125, 0.1305], ["As", 0.385, 0.375, 0.1305], ["As", 0.1151, 0.625, 0.1305], ["As", 0.385, 0.875, 0.1305], ["As", 0.6151, 0.125, 0.1305], ["As", 0.885, 0.375, 0.1305], ["As", 0.6151, 0.625, 0.1305], ["As", 0.885, 0.875, 0.1305], ["Ga", 0.0053, 0.998, 0.0879], ["In", 0.2494, 0.248, 0.0876], ["Ga", 0.9946, 0.5042, 0.0869], ["In", 0.2561, 0.7464, 0.0845], ["Ga", 0.4966, 0.0007, 0.0873], ["In", 0.7482, 0.2536, 0.0865], ["Ga", 0.5026, 0.5, 0.0865], ["In", 0.7492, 0.7472, 0.0853], ["As", 0.1101, 0.373, 0.0446], ["As", 0.3867, 0.1271, 0.0431], ["As", 0.1262, 0.8825, 0.0406], ["As", 0.3902, 0.6199, 0.0367], ["As", 0.6243, 0.3885, 0.0427], ["As", 0.8913, 0.1238, 0.0453], ["As", 0.5989, 0.8695, 0.041], ["As", 0.8794, 0.619, 0.0407], ["Ga", 0.0098, 0.241, 0.0001], ["In", 0.2428, 0.0279, 0.9947], ["Ga", 0.991, 0.7636, 0.0046], ["In", 0.2678, 0.4632, 0.0011], ["Ga", 0.4995, 0.2683, 0.0032], ["In", 0.7631, 0.9797, 0.0096], ["Ga", 0.5175, 0.7279, 0.989], ["In", 0.7379, 0.5107, 0.9862], ["La", 0.5375, 0.999, 0.9419], ["O", 0.335, 0.5648, 0.6842], ["O", 0.4103, 0.4096, 0.8099], ["O", 0.0345, 0.7147, 0.9559], ["O", 0.6223, 0.9262, 0.6408], ["Y", 0.5286, 0.5576, 0.8066], ["O", 0.0304, 0.2859, 0.546], ["O", 0.6303, 0.2698, 0.5882], ["O", 0.8194, 0.4693, 0.5267], ["O", 0.0958, 0.5258, 0.622], ["Y", 0.771, 0.3616, 0.8152], ["La", 0.9488, 0.0298, 0.9382], ["La", 0.4613, 0.1885, 0.6109], ["O", 0.3743, 0.2981, 0.8865], ["O", 0.1343, 0.3873, 0.709], ["O", 0.2782, 0.6506, 0.4991], ["O", 0.6272, 0.0292, 0.8101], ["O", 0.6467, 0.4, 0.9501], ["La", 0.0036, 0.7173, 0.6358], ["O", 0.6907, 0.0257, 0.5347], ["Y", 0.5047, 0.7419, 0.8821], ["O", 0.7139, 0.0284, 0.7127], ["O", 0.569, 0.1733, 0.9685], ["O", 0.1502, 0.8645, 0.7917], ["O", 0.1885, 0.4538, 0.9461], ["O", 0.6513, 0.7716, 0.4836], ["O", 0.411, 0.8259, 0.6649], ["Y", 0.0136, 0.8773, 0.8433], ["O", 0.8067, 0.2409, 0.4819], ["O", 0.1546, 0.8128, 0.5993], ["La", 0.965, 0.0816, 0.6773], ["Y", 0.2978, 0.047, 0.5069], ["O", 0.9008, 0.886, 0.8956], ["O", 0.3828, 0.8496, 0.8478], ["Y", 0.7934, 0.0513, 0.4852], ["O", 0.3118, 0.138, 0.5623], ["Y", 0.0152, 0.2913, 0.7513], ["O", 0.6493, 0.6634, 0.9699], ["O", 0.624, 0.5692, 0.5825], ["O", 0.6458, 0.269, 0.7745], ["O", 0.9227, 0.2741, 0.9565], ["La", 0.5084, 0.4387, 0.9076], ["O", 0.8533, 0.9015, 0.4494], ["O", 0.1071, 0.8299, 0.6856], ["O", 0.8678, 0.1247, 0.8855], ["Y", 0.5628, 0.8984, 0.5203], ["La", 0.5109, 0.208, 0.8318], ["O", 0.3771, 0.3085, 0.7236], ["La", 0.9917, 0.4806, 0.5583], ["O", 0.9844, 0.0589, 0.4815], ["O", 0.1215, 0.2891, 0.8922], ["O", 0.9034, 0.569, 0.6742], ["La", 0.8185, 0.7334, 0.9318], ["O", 0.1077, 0.0432, 0.851], ["La", 0.2879, 0.4753, 0.745], ["O", 0.5763, 0.5779, 0.8726], ["O", 0.3336, 0.6097, 0.8708], ["La", 0.7273, 0.6445, 0.5332], ["O", 0.3603, 0.6305, 0.5828], ["O", 0.8615, 0.3958, 0.6135], ["Y", 0.0077, 0.2076, 0.8482], ["O", 0.7541, 0.0366, 0.9504], ["La", 0.0213, 0.2559, 0.4829], ["O", 0.5674, 0.7495, 0.8177], ["Y", 0.9957, 0.4265, 0.9184], ["Y", 0.992, 0.5401, 0.8215], ["O", 0.3794, 0.995, 0.7487], ["Y", 0.2463, 0.2373, 0.6837], ["O", 0.5951, 0.0987, 0.8893], ["O", 0.1357, 0.2737, 0.8027], ["O", 0.8885, 0.2104, 0.795], ["O", 0.1667, 0.5521, 0.7992], ["O", 0.8816, 0.8661, 0.9831], ["La", 0.7532, 0.7532, 0.8014], ["O", 0.1202, 0.148, 0.9738], ["Y", 0.5601, 0.3363, 0.7205], ["La", 0.5157, 0.0165, 0.6967], ["O", 0.3128, 0.0514, 0.9357], ["O", 0.6502, 0.6831, 0.6667], ["O", 0.655, 0.0951, 0.4431], ["Y", 0.2791, 0.5109, 0.6254], ["Y", 0.7333, 0.8468, 0.693], ["O", 0.6928, 0.4202, 0.6782], ["La", 0.4752, 0.6877, 0.713], ["O", 0.8207, 0.7356, 0.7376], ["O", 0.454, 0.9978, 0.4766], ["Y", 0.781, 0.0709, 0.7698], ["O", 0.2276, 0.8806, 0.496], ["La", 0.6903, 0.3429, 0.5301], ["O", 0.5612, 0.5195, 0.7414], ["La", 0.725, 0.2371, 0.9252], ["Y", 0.752, 0.5469, 0.6304], ["Y", 0.4863, 0.9148, 0.7953], ["O", 0.0992, 0.2345, 0.6394], ["O", 0.4155, 0.8765, 0.5592], ["O", 0.6574, 0.8062, 0.5665], ["O", 0.3718, 0.4034, 0.4605], ["Y", 0.2707, 0.9763, 0.8748], ["O", 0.3263, 0.3255, 0.6267], ["Y", 0.2586, 0.7154, 0.8207], ["La", 0.0123, 0.8151, 0.7439], ["O", 0.9171, 0.3859, 0.8584], ["La", 0.2446, 0.4102, 0.8474], ["O", 0.9166, 0.4434, 0.7702], ["O", 0.0819, 0.5523, 0.8795], ["O", 0.4447, 0.7928, 0.9463], ["O", 0.3823, 0.3417, 0.9756], ["La", 0.7776, 0.5357, 0.7289], ["O", 0.8394, 0.1147, 0.6266], ["O", 0.8425, 0.9344, 0.8147], ["O", 0.6423, 0.3269, 0.8643], ["O", 0.3601, 0.0729, 0.8284], ["O", 0.5784, 0.8464, 0.7376], ["O", 0.5721, 0.2055, 0.6701], ["La", 0.2168, 0.0638, 0.7788], ["O", 0.9355, 0.9854, 0.7373], ["O", 0.8746, 0.8702, 0.6494], ["O", 0.8772, 0.6415, 0.5851], ["Y", 0.2673, 0.7735, 0.5509], ["O", 0.8564, 0.5393, 0.9399], ["O", 0.9519, 0.7166, 0.8141], ["O", 0.166, 0.813, 0.8764], ["La", 0.2505, 0.9097, 0.6505], ["La", 0.3687, 0.5019, 0.5256], ["O", 0.3454, 0.0868, 0.6574], ["O", 0.3781, 0.657, 0.7745], ["O", 0.5701, 0.4879, 0.4916], ["La", 0.7677, 0.9577, 0.5986], ["Y", 0.1835, 0.2591, 0.5826], ["O", 0.2116, 0.1858, 0.477], ["Y", 0.7391, 0.9896, 0.8673], ["O", 0.7267, 0.5468, 0.8005], ["O", 0.2265, 0.4287, 0.5605], ["La", 0.1914, 0.6613, 0.921], ["Y", 0.7437, 0.2639, 0.6436], ["O", 0.9027, 0.264, 0.6951], ["O", 0.026, 0.4688, 0.4805], ["Y", 0.9999, 0.4011, 0.6603], ["La", 0.5271, 0.7477, 0.612], ["O", 0.1282, 0.1412, 0.7225], ["Y", 0.2563, 0.253, 0.9336], ["O", 0.6531, 0.8498, 0.8984]]}, "structure_after_r2scan": {"lattice_angstrom": [[11.782, 0.0, 0.0], [0.0, 11.782, 0.0], [0.0, 0.0, 33.857]], "sites_fractional": [["Ga", 0.9881, 0.9708, 0.435], ["In", 0.2806, 0.277, 0.4325], ["Ga", 0.0029, 0.5018, 0.4311], ["In", 0.2571, 0.7584, 0.4525], ["Ga", 0.519, 0.0253, 0.4296], ["In", 0.7416, 0.2347, 0.4238], ["Ga", 0.4995, 0.4769, 0.4437], ["In", 0.7413, 0.7733, 0.4323], ["As", 0.1185, 0.3754, 0.3901], ["As", 0.3882, 0.1343, 0.3887], ["As", 0.1232, 0.8594, 0.3968], ["As", 0.3947, 0.6347, 0.4015], ["As", 0.6103, 0.3787, 0.3913], ["As", 0.9005, 0.1233, 0.3878], ["As", 0.6049, 0.8785, 0.3863], ["As", 0.8808, 0.6319, 0.3951], ["Ga", 0.0034, 0.2528, 0.3455], ["In", 0.2476, 0.9971, 0.35], ["Ga", 0.0021, 0.7508, 0.3486], ["In", 0.2611, 0.5133, 0.3513], ["Ga", 0.5019, 0.2523, 0.3454], ["In", 0.7522, 0.0021, 0.3476], ["Ga", 0.4944, 0.7452, 0.3482], ["In", 0.7521, 0.5024, 0.3486], ["As", 0.1151, 0.125, 0.3045], ["As", 0.385, 0.375, 0.3045], ["As", 0.1151, 0.625, 0.3045], ["As", 0.385, 0.875, 0.3045], ["As", 0.6151, 0.125, 0.3045], ["As", 0.885, 0.375, 0.3045], ["As", 0.6151, 0.625, 0.3045], ["As", 0.885, 0.875, 0.3045], ["Ga", 0.0, 0.0, 0.261], ["In", 0.25, 0.25, 0.261], ["Ga", 0.0, 0.5, 0.261], ["In", 0.25, 0.75, 0.261], ["Ga", 0.5, 0.0, 0.261], ["In", 0.75, 0.25, 0.261], ["Ga", 0.5, 0.5, 0.261], ["In", 0.75, 0.75, 0.261], ["As", 0.1151, 0.375, 0.2175], ["As", 0.385, 0.125, 0.2175], ["As", 0.1151, 0.875, 0.2175], ["As", 0.385, 0.625, 0.2175], ["As", 0.6151, 0.375, 0.2175], ["As", 0.885, 0.125, 0.2175], ["As", 0.6151, 0.875, 0.2175], ["As", 0.885, 0.625, 0.2175], ["Ga", 0.0, 0.25, 0.174], ["In", 0.25, 0.0, 0.174], ["Ga", 0.0, 0.75, 0.174], ["In", 0.25, 0.5, 0.174], ["Ga", 0.5, 0.25, 0.174], ["In", 0.75, 0.0, 0.174], ["Ga", 0.5, 0.75, 0.174], ["In", 0.75, 0.5, 0.174], ["As", 0.1151, 0.125, 0.1305], ["As", 0.385, 0.375, 0.1305], ["As", 0.1151, 0.625, 0.1305], ["As", 0.385, 0.875, 0.1305], ["As", 0.6151, 0.125, 0.1305], ["As", 0.885, 0.375, 0.1305], ["As", 0.6151, 0.625, 0.1305], ["As", 0.885, 0.875, 0.1305], ["Ga", 0.0057, 0.9967, 0.0878], ["In", 0.2515, 0.2446, 0.0868], ["Ga", 0.9955, 0.5033, 0.0867], ["In", 0.2542, 0.7472, 0.0846], ["Ga", 0.4946, 0.0021, 0.0857], ["In", 0.7502, 0.2501, 0.0875], ["Ga", 0.5002, 0.5012, 0.0874], ["In", 0.7493, 0.7467, 0.0846], ["As", 0.1072, 0.3684, 0.0454], ["As", 0.3936, 0.1343, 0.0421], ["As", 0.1249, 0.8817, 0.0411], ["As", 0.3863, 0.6161, 0.0384], ["As", 0.6274, 0.3903, 0.0467], ["As", 0.888, 0.1199, 0.0463], ["As", 0.5992, 0.868, 0.041], ["As", 0.8788, 0.6155, 0.0413], ["Ga", 0.0054, 0.2345, 0.0008], ["In", 0.244, 0.0295, 0.9974], ["Ga", 0.9896, 0.7607, 0.0054], ["In", 0.2676, 0.4559, 0.0024], ["Ga", 0.5239, 0.2899, 0.9954], ["In", 0.7618, 0.9798, 0.0074], ["Ga", 0.5111, 0.7242, 0.9909], ["In", 0.73, 0.5036, 0.9879], ["La", 0.5291, 0.9937, 0.9431], ["O", 0.3263, 0.5562, 0.6845], ["O", 0.4077, 0.4022, 0.8128], ["O", 0.0344, 0.7049, 0.9581], ["O", 0.6183, 0.9132, 0.6427], ["Y", 0.5228, 0.5514, 0.8076], ["O", 0.0268, 0.2784, 0.5471], ["O", 0.6226, 0.2647, 0.5885], ["O", 0.8062, 0.4582, 0.5292], ["O", 0.0871, 0.5167, 0.6232], ["Y", 0.7644, 0.353, 0.8165], ["La", 0.9557, 0.0232, 0.934], ["La", 0.4533, 0.1845, 0.6125], ["O", 0.3672, 0.2914, 0.8883], ["O", 0.1258, 0.3783, 0.7111], ["O", 0.2726, 0.6483, 0.4998], ["O", 0.6203, 0.0157, 0.8125], ["O", 0.6201, 0.382, 0.9588], ["La", 0.9958, 0.7082, 0.6378], ["O", 0.6916, 0.0184, 0.5352], ["Y", 0.4971, 0.7347, 0.8838], ["O", 0.7004, 0.0176, 0.7158], ["O", 0.5788, 0.1589, 0.9736], ["O", 0.1437, 0.8723, 0.7964], ["O", 0.1842, 0.446, 0.9483], ["O", 0.6539, 0.7709, 0.4843], ["O", 0.4038, 0.8215, 0.6666], ["Y", 0.0072, 0.8663, 0.8464], ["O", 0.8061, 0.234, 0.4824], ["O", 0.1495, 0.8056, 0.6016], ["La", 0.9591, 0.0734, 0.6772], ["Y", 0.295, 0.0433, 0.5073], ["O", 0.888, 0.8718, 0.8963], ["O", 0.3779, 0.8443, 0.8486], ["Y", 0.794, 0.0437, 0.4855], ["O", 0.3065, 0.1328, 0.5629], ["Y", 0.0065, 0.2784, 0.7525], ["O", 0.6402, 0.6547, 0.9726], ["O", 0.6123, 0.5668, 0.5848], ["O", 0.6384, 0.2603, 0.7767], ["O", 0.9183, 0.2703, 0.9577], ["La", 0.5002, 0.4321, 0.9064], ["O", 0.8555, 0.897, 0.449], ["O", 0.1002, 0.819, 0.6887], ["O", 0.8554, 0.1203, 0.8852], ["Y", 0.5604, 0.8941, 0.5208], ["La", 0.5046, 0.1964, 0.8338], ["O", 0.3686, 0.2998, 0.7257], ["La", 0.9777, 0.4705, 0.5613], ["O", 0.9862, 0.0555, 0.4804], ["O", 0.1152, 0.2848, 0.8939], ["O", 0.8954, 0.5598, 0.6752], ["La", 0.8059, 0.7288, 0.9346], ["O", 0.0817, 0.0311, 0.8714], ["La", 0.2806, 0.469, 0.7449], ["O", 0.5738, 0.5729, 0.8747], ["O", 0.3329, 0.6028, 0.8717], ["La", 0.7158, 0.6347, 0.5344], ["O", 0.3511, 0.6281, 0.5834], ["O", 0.8548, 0.388, 0.6152], ["Y", 0.9995, 0.2008, 0.8503], ["O", 0.7547, 0.0288, 0.9486], ["La", 0.0204, 0.2521, 0.4839], ["O", 0.5673, 0.7412, 0.8212], ["Y", 0.99, 0.4213, 0.9193], ["Y", 0.9894, 0.5295, 0.8218], ["O", 0.3816, 0.9909, 0.7512], ["Y", 0.239, 0.2315, 0.6843], ["O", 0.5879, 0.0922, 0.8909], ["O", 0.1267, 0.2597, 0.8042], ["O", 0.8814, 0.2014, 0.7972], ["O", 0.1634, 0.545, 0.7997], ["O", 0.8807, 0.8612, 0.9843], ["La", 0.7519, 0.7427, 0.8038], ["O", 0.1181, 0.1441, 0.976], ["Y", 0.5524, 0.3261, 0.7223], ["La", 0.5092, 0.0069, 0.6967], ["O", 0.31, 0.044, 0.9376], ["O", 0.6455, 0.6735, 0.669], ["O", 0.6525, 0.0923, 0.4448], ["Y", 0.2709, 0.5059, 0.6253], ["Y", 0.7277, 0.8375, 0.6951], ["O", 0.6854, 0.4109, 0.6799], ["La", 0.4702, 0.6765, 0.7128], ["O", 0.8186, 0.7281, 0.7397], ["O", 0.4516, 0.9945, 0.4772], ["Y", 0.7728, 0.0625, 0.7718], ["O", 0.2223, 0.8778, 0.4966], ["La", 0.6795, 0.3289, 0.5289], ["O", 0.5501, 0.5075, 0.7429], ["La", 0.7225, 0.2274, 0.9258], ["Y", 0.742, 0.5387, 0.6317], ["Y", 0.4859, 0.8963, 0.7952], ["O", 0.0922, 0.2292, 0.6401], ["O", 0.411, 0.8705, 0.559], ["O", 0.65, 0.8, 0.5668], ["O", 0.3722, 0.3995, 0.461], ["Y", 0.2617, 0.9684, 0.8775], ["O", 0.3177, 0.3201, 0.6283], ["Y", 0.2532, 0.7087, 0.8226], ["La", 0.0049, 0.8168, 0.7469], ["O", 0.9115, 0.3765, 0.8599], ["La", 0.2386, 0.3977, 0.8472], ["O", 0.9098, 0.4319, 0.7715], ["O", 0.0795, 0.5408, 0.8798], ["O", 0.4343, 0.7828, 0.9483], ["O", 0.3835, 0.3418, 0.9751], ["La", 0.7719, 0.5271, 0.7299], ["O", 0.8292, 0.1057, 0.6279], ["O", 0.8403, 0.9258, 0.8162], ["O", 0.6364, 0.3202, 0.867], ["O", 0.3393, 0.0775, 0.8331], ["O", 0.574, 0.8302, 0.7396], ["O", 0.5649, 0.1983, 0.6709], ["La", 0.22, 0.0601, 0.7779], ["O", 0.925, 0.9843, 0.7381], ["O", 0.8709, 0.8636, 0.6518], ["O", 0.8666, 0.6341, 0.5869], ["Y", 0.2602, 0.771, 0.5521], ["O", 0.8418, 0.5281, 0.9406], ["O", 0.9504, 0.706, 0.8171], ["O", 0.1628, 0.7996, 0.8776], ["La", 0.2412, 0.9031, 0.6531], ["La", 0.3641, 0.5, 0.5264], ["O", 0.3377, 0.0812, 0.6588], ["O", 0.3762, 0.6571, 0.7764], ["O", 0.5669, 0.4861, 0.493], ["La", 0.762, 0.9459, 0.6001], ["Y", 0.179, 0.2535, 0.5835], ["O", 0.212, 0.1844, 0.4779], ["Y", 0.7317, 0.9794, 0.8694], ["O", 0.7199, 0.5376, 0.8019], ["O", 0.2264, 0.4227, 0.5616], ["La", 0.1893, 0.6502, 0.9218], ["Y", 0.7357, 0.2563, 0.6441], ["O", 0.896, 0.2547, 0.6964], ["O", 0.0159, 0.4652, 0.4809], ["Y", 0.9924, 0.3925, 0.6621], ["La", 0.5192, 0.7427, 0.6126], ["O", 0.1237, 0.1312, 0.7223], ["Y", 0.2505, 0.2491, 0.935], ["O", 0.6432, 0.8433, 0.9027]]}, "definitions": "The barrier for holes is the channel's valence edge less the insulator's, and that for electrons is the insulator's conduction edge less the channel's. By our own rule, the glass's valence edge passes over one filled level for every 20 anions, which in oxides usually puts it 0.2 to 0.7 eV under the highest, and with nitrogen can put it further. Its conduction edge passes over up to as many empty levels that are spread over fewer than ten atoms.", "run_times": ["r²SCAN and HSE06 on the channel's crystal in our DFT code (8 atoms): 279 s on 16 vCPUs (AMD EPYC).", "melt, quench and vibrations of the glass with PET-MAD, 6 runs (95 atoms): 1,310 to 1,797 s each on 4 vCPUs (AMD EPYC).", "r²SCAN relaxation of the glass in our DFT code, 6 runs (95 atoms): 314 to 618 s each on 16 vCPUs (AMD EPYC, Intel Xeon).", "levels of the glass in our DFT code, once with HSE06 and twice with dielectric-dependent PBE0, 6 runs (95 atoms): 247 to 301 s each on 16 vCPUs (AMD EPYC).", "melt and quench of the insulator on the channel with PET-MAD, 10 runs (230 atoms): 493 to 1,729 s each on 16 vCPUs (AMD EPYC, Intel Xeon).", "r²SCAN relaxation of the stack in our DFT code, 10 runs (230 atoms): 365 to 614 s each on 16 vCPUs (AMD EPYC, Intel Xeon)."]}